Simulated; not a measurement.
{"molecule": "Ti(OMe)4", "what": "How tetramethoxotitanium ionises, takes up an electron and breaks into ions, in the gas", "formula": "C4H12O4Ti", "ligands": {"OMe": "methoxo"}, "about": "Each species is calculated as one molecule in vacuum, in its lowest form found. Molecules are chosen to fill series, and some have never been made.", "series": ["The ions of M(OMe)4, in the gas", "The ions of Ti(OMe)3X, in the gas", "The ions of TiX4, in the gas", "The ions of Ti(CF3)₄₋ₙ(OMe)ₙ, in the gas", "The ions of Ti(vinyl)₄₋ₙ(OMe)ₙ, in the gas", "The ions of Ti(SiH3)₄₋ₙ(OMe)ₙ, in the gas", "The ions of TiCl₄₋ₙ(OMe)ₙ, in the gas", "The ions of Ti(NCO)₄₋ₙ(OMe)ₙ, in the gas", "The ions of Ti(NHMe)₄₋ₙ(OMe)ₙ, in the gas", "The ions of Ti(OMe)ₙ, in the gas", "The ions of Ti(OMe)₄₋ₙ(SMe)ₙ, in the gas", "Ions by the loss of OMe from M(OMe)4, in the gas", "Ions by the loss of OMe from Ti(OMe)3X, in the gas", "Ions by the loss of X from Ti(OMe)3X, in the gas", "Ions by the loss of X from TiX4, in the gas", "Ions by the loss of OMe from TiCl₄₋ₙ(OMe)ₙ, in the gas", "Ions by the loss of OMe from Ti(OMe)ₙ, in the gas"], "method": {"program": "PySCF 2.15.1, with density fitting. Our own code converges most of its orbitals, by direct minimisation, moves the atoms, and does some of its sums in a faster order.", "structures": "Relaxed in ωB97X-D3(BJ) and def2-TZVP (def2-SVP on C and H past 12 atoms), with core potentials beyond Kr, and with diffuse s and p functions for an anion. Differences of its forces gave the harmonic vibrations. Hirshfeld's charges and spins rest on spherical, spin-restricted Hartree–Fock atoms in their ground configurations, with fractional fillings.", "search": "A neutral's shapes, conformers and spins were searched with the learned potential OrbMol-v2, and then with DFT. Each ion was relaxed in its likely spins, first in def2-SVP, from the neutral's structure, from forms that the potential proposed and, with up to 8 atoms, from stretched and bent ones. It's the lowest form that any start reached, even if its bonds changed. Other isomers weren't searched for, and may lie lower.", "energies": "Differences of single points on those structures, with all electrons and scalar relativity (X2C), in x2c-TZVPPall with diffuse s, p and d functions (on H, x2c-TZVPall with a diffuse s). Each electronic state is the lowest found in ωB97X-D3(BJ), and the other methods start from it. Open shells are unrestricted, and so is a singlet where that was found to lower it. The main method is ωB97M-V, whose VV10 term is added after convergence, and B2GP-PLYP is a double hybrid. Each species has the spin that is lowest in ωB97M-V, unless all three other functionals put another lower. PBE0, and r²SCAN more so, tend to spread a hole or an extra electron too widely, which makes such ions too stable. An anion counts only if it holds its electron, in ωB97M-V and at its own structure, since the energy of one that doesn't depends on the basis.", "CCSD(T)": "On BHandHLYP's determinant of the same state, in x2c-QZVPPall with diffuse s to f functions (on H, x2c-TZVPPall with diffuse s and p). The empty orbitals are cut to the natural ones with fillings over about 10⁻⁴, and MP2 adds the rest. The valence is correlated, with the outer core of groups 1 to 12 and the filled d shell of groups 13 and 14. It isn't extrapolated to a complete basis.", "shared_terms": "Every method's value includes the same spin–orbit shift, from two-component X2C with Boettger's screening, in a split-valence basis, with 30% exact and 70% non-collinear Slater exchange, whose spin part is scaled where a transition metal's spin would otherwise change. In tests that scaling itself lowered a state by up to 0.14 eV (2% of an ionisation energy), and which states had it isn't recorded. The shift can also miss much of a degenerate level's lowering, which matters most in small radicals of heavy metals. Adiabatic values and thresholds are for 0 K, with the same unscaled zero-point energies. Vertical ones have none. An affinity is positive where the anion lies below the neutral.", "neutrals_whose_search_was_refined_in_PBE0-D3(BJ)_in_dft": ["Ti(OMe)4", "Ti(OMe)3", "OCH3"]}, "checks_against_measurements": ["On 24 measured vertical ionisation energies of transition metals' compounds (d⁰ and d¹⁰ halides and oxides, metallocenes and two carbonyls), ωB97M-V is off by a mean of 0.22 eV (2.3%), which passes the limit of 5% that was set beforehand, as do its trends. It had no case like this one, so this counts as unchecked.", "On 23 measured adiabatic ionisation energies of transition metals' compounds (small oxides, carbonyls, Cp compounds and three monofluorides), ωB97M-V is off by a mean of 0.22 eV (2.9%), which passes the limit of 5% that was set beforehand, as do its trends. It had no case like this one, so this counts as unchecked.", "On 36 measured adiabatic electron affinities of transition metals' compounds (mostly oxides and carbonyls, with only two halides), ωB97M-V is off by a mean of 0.20 eV (9.8%), which passes the limit of 12% that was set beforehand, as do its trends. It had no case like this one, so this counts as unchecked.", "On 14 measured vertical detachment energies (two thirds of them of metal halides' closed-shell anions), ωB97M-V is off by a mean of 0.13 eV (2.7%), but that is too few to judge. It gave no value for 1 more. Its mean signed error is -2.0%, and its largest is 0.22 eV. Its differences between related molecules are 17% off, and 5 of the 5 that are clearly not zero have the right sign. The other methods' mean errors are PBE0-D3(BJ) 11.1% on 14, r²SCAN-D4 15.0% on 14, B2GP-PLYP-D3(BJ) 5.4% on 14, CCSD(T) 1.2% on 14.", "On 16 measured thresholds of dissociative ionisation (of halomethanes, three hydrides and three carbonyls), ωB97M-V is off by a mean of 0.25 eV (2.1%), which passes the limit of 3% that was set beforehand, as do its trends. It had no case like this one, so this counts as unchecked.", "Vertical affinities and the other thresholds have no check of their own."], "check_of_the_search": "120 of these molecules, of up to 25 atoms, were drawn at random and calculated again from other starts, with twice the search. Of 63 main-group ones, 59 kept their ionisation energies and adiabatic affinity within 0.05 eV (about 0.5% of an ionisation energy), and in 1 a value changed by over 0.2 eV or only one search found the ion. Of 57 with a transition metal, 54 kept their ionisation energies and adiabatic affinity within 0.05 eV (about 0.5% of an ionisation energy), and in none a value changed by over 0.2 eV or only one search found the ion.", "check_in_a_second_code": "Psi4 1.11 repeated ωB97M-V's single points for 56 small molecules drawn at random, from its own first guess and with no search for the electronic state. Of 99 adiabatic ionisation energies and affinities, 88 agree within 0.02 eV (about 0.2% of an ionisation energy, or 1% of an affinity), and 9 differ by over 0.1 eV. In 8 of those Psi4's total energies are the higher, as they would be if it stopped in a higher state. The median difference is 0.3 meV. ", "doubts": ["Some of these results are doubtful; see the notes after them."], "ionisation": {"vertical_ionisation_energy": {"eV": {"ωB97M-V": 9.78, "PBE0-D3(BJ)": 9.29, "r²SCAN-D4": 8.82, "B2GP-PLYP-D3(BJ)": 9.72, "CCSD(T)": 9.82}, "agreement": "They agree on its sign, and span 1.00 eV (10% of ωB97M-V's).", "of_which_eV": {"spin–orbit": 0.0}}, "adiabatic_ionisation_energy": {"eV": {"ωB97M-V": 8.85, "PBE0-D3(BJ)": 8.69, "r²SCAN-D4": 8.56, "B2GP-PLYP-D3(BJ)": 8.82, "CCSD(T)": 8.92}, "agreement": "They agree on its sign, and span 0.36 eV (4% of ωB97M-V's).", "of_which_eV": {"zero-point": -0.05, "spin–orbit": 0.0}}, "the_ion's_relaxation_from_the_neutral's_structure_in_ωB97M-V_eV": -0.88, "the_orbital_that_is_emptied_in_ωB97M-V": {"percent_on": {"O 2p": 79, "H 1s": 14, "C 2p": 5}, "rms_radius_Å": 2.1, "without_that_electron_it_is_a": "doublet"}}, "attachment": {"adiabatic_electron_affinity": {"eV": {"ωB97M-V": 0.5, "PBE0-D3(BJ)": 0.32, "r²SCAN-D4": 0.04, "B2GP-PLYP-D3(BJ)": 0.16, "CCSD(T)": 0.23}, "agreement": "They leave its sign open, as one is within 0.05 eV of zero, and span 0.46 eV (92% of ωB97M-V's).", "of_which_eV": {"zero-point": 0.11, "spin–orbit": 0.0}}, "anion's_vertical_detachment_energy": {"eV": {"ωB97M-V": 1.36, "PBE0-D3(BJ)": 1.15, "r²SCAN-D4": 0.73, "B2GP-PLYP-D3(BJ)": 0.96, "CCSD(T)": 1.07}, "agreement": "They agree on its sign, and span 0.63 eV (46% of ωB97M-V's).", "of_which_eV": {"spin–orbit": 0.0}}, "the_extra_electron's_orbital_in_the_relaxed_anion_in_ωB97M-V": {"percent_on": {"Ti 3d": 82, "O 2p": 7, "beyond the free atoms' filled and partly filled shells": 8}, "rms_radius_Å": 1.2, "without_that_electron_it_is_a": "singlet"}, "notes": ["At the neutral's structure, Ti(OMe)4⁻ isn't bound in these calculations, so no vertical affinity is given."]}, "breaking": {"a_threshold_is": "The least energy that an electron has to bring, for two parts at rest in their lowest forms. An ion can appear later than that, since no barrier or rate of breaking is calculated, and attachment happens only at the molecule's resonances, which aren't calculated either. A negative threshold means that the step gives out energy. To break a bond into neutrals or an ion pair, an electron usually has to excite the molecule first, which can take several eV more than the energy given. Only the breaks that are listed were calculated, and another, such as one within a ligand or the loss of H2 or HX, may need less.", "breaks": [{"parts": [{"species": "Ti(OMe)3", "name": "trimethoxotitanium", "spins": {"Ti(OMe)3": "doublet", "Ti(OMe)3⁺": "singlet", "Ti(OMe)3⁻": "singlet"}, "in_ωB97M-V_eV": {"adiabatic ionisation energy": 6.77, "adiabatic electron affinity": 0.06}}, {"species": "OCH3", "name": "methoxy radical", "spins": {"OCH3": "doublet", "OCH3⁺": "singlet", "OCH3⁻": "singlet"}, "in_ωB97M-V_eV": {"adiabatic ionisation energy, to OCH3⁺ (rearranged)": 7.17, "adiabatic electron affinity": 1.46}, "notes": ["OCH3⁺ has 1 stretched or broken C–H bond (1.89 Å) and 1 new O–H contact at a bonding distance (0.98 Å).", "In the search's def2-SVP, the lowest form with the neutral's bonds is a triplet 3.5 eV higher, which may not be a minimum."]}], "thresholds": [{"bond dissociation energy at 0 K": "Ti(OMe)4 → Ti(OMe)3 + OCH3", "eV": {"ωB97M-V": 3.81, "PBE0-D3(BJ)": 3.81, "r²SCAN-D4": 4.05, "B2GP-PLYP-D3(BJ)": 4.12, "CCSD(T)": 4.16}, "agreement": "They agree on its sign, and span 0.35 eV (9% of ωB97M-V's).", "of_which_eV": {"zero-point": -0.16, "spin–orbit": 0.0}}, {"dissociative ionisation": "e⁻ + Ti(OMe)4 → Ti(OMe)3⁺ + OCH3 + 2 e⁻", "eV": {"ωB97M-V": 10.58, "PBE0-D3(BJ)": 10.44, "r²SCAN-D4": 10.45, "B2GP-PLYP-D3(BJ)": 10.55, "CCSD(T)": 10.72}, "agreement": "They agree on its sign, and span 0.28 eV (3% of ωB97M-V's).", "of_which_eV": {"zero-point": -0.11, "spin–orbit": 0.0}, "dissociation_energy_of_Ti(OMe)4⁺_into_these_in_ωB97M-V_eV": 1.73}, {"dissociative ionisation": "e⁻ + Ti(OMe)4 → Ti(OMe)3 + OCH3⁺ (rearranged) + 2 e⁻", "eV": {"ωB97M-V": 10.98, "PBE0-D3(BJ)": 11.17, "r²SCAN-D4": 11.49, "B2GP-PLYP-D3(BJ)": 11.29, "CCSD(T)": 11.3}, "agreement": "They agree on its sign, and span 0.51 eV (5% of ωB97M-V's).", "of_which_eV": {"zero-point": -0.05, "spin–orbit": 0.0}, "dissociation_energy_of_Ti(OMe)4⁺_into_these_in_ωB97M-V_eV": 2.13}, {"dissociative attachment": "e⁻ + Ti(OMe)4 → Ti(OMe)3⁻ + OCH3", "eV": {"ωB97M-V": 3.75, "PBE0-D3(BJ)": 3.9, "r²SCAN-D4": 4.09, "B2GP-PLYP-D3(BJ)": 4.15, "CCSD(T)": 4.04}, "agreement": "They agree on its sign, and span 0.40 eV (11% of ωB97M-V's).", "of_which_eV": {"zero-point": -0.24, "spin–orbit": 0.0}, "dissociation_energy_of_Ti(OMe)4⁻_into_these_in_ωB97M-V_eV": 4.25}, {"dissociative attachment": "e⁻ + Ti(OMe)4 → Ti(OMe)3 + OCH3⁻", "eV": {"ωB97M-V": 2.35, "PBE0-D3(BJ)": 2.43, "r²SCAN-D4": 2.66, "B2GP-PLYP-D3(BJ)": 2.62, "CCSD(T)": 2.62}, "agreement": "They agree on its sign, and span 0.31 eV (13% of ωB97M-V's).", "of_which_eV": {"zero-point": -0.19, "spin–orbit": 0.0}, "dissociation_energy_of_Ti(OMe)4⁻_into_these_in_ωB97M-V_eV": 2.85}, {"ion pair": "e⁻ + Ti(OMe)4 → Ti(OMe)3⁺ + OCH3⁻ + e⁻", "eV": {"ωB97M-V": 9.12, "PBE0-D3(BJ)": 9.06, "r²SCAN-D4": 9.06, "B2GP-PLYP-D3(BJ)": 9.05, "CCSD(T)": 9.18}, "agreement": "They agree on its sign, and span 0.13 eV (1% of ωB97M-V's).", "of_which_eV": {"zero-point": -0.14, "spin–orbit": 0.0}}]}], "notes": ["In ωB97M-V the lowest dissociative ionisation here is e⁻ + Ti(OMe)4 → Ti(OMe)3⁺ + OCH3 + 2 e⁻, at 10.58 eV. It's the lowest in the other methods too.", "In ωB97M-V the lowest dissociative attachment here is e⁻ + Ti(OMe)4 → Ti(OMe)3 + OCH3⁻, at 2.35 eV. It's the lowest in the other methods too."]}, "structures": [{"species": "Ti(OMe)4", "spin": "singlet", "in_ωB97X-D3(BJ)": {"parts": [{"part": "Ti", "count": 1, "Hirshfeld_charge_e": 0.67}, {"part": "OMe", "count": 4, "distances_Å": {"Ti–O": 1.796}, "Hirshfeld_charge_e": -0.17}], "angles_degrees": {"O–Ti–O": [108, 109, 111]}, "zero_point_energy_eV": 4.557, "atoms_Å": "Ti 0.000 0.000 0.000; C -1.404 -0.046 2.659; O -1.249 -0.212 1.273; H -0.539 0.484 3.096; H -2.316 0.539 2.870; H -1.501 -1.029 3.153; C 0.415 -2.205 -2.009; O 0.432 -1.570 -0.757; H 1.414 -2.613 -2.239; H 0.130 -1.500 -2.810; H -0.307 -3.040 -2.002; C -1.791 1.858 -1.551; O -0.649 1.091 -1.269; H -2.164 1.622 -2.563; H -1.546 2.934 -1.515; H -2.597 1.656 -0.824; C 2.836 0.374 0.917; O 1.475 0.686 0.760; H 3.057 -0.644 0.551; H 3.115 0.431 1.984; H 3.459 1.093 0.357"}}, {"species": "Ti(OMe)4⁺", "spin": "doublet", "⟨S²⟩_in_ωB97M-V": 0.76, "starts_relaxed": {"by the learned potential": 34, "by DFT": 2}, "in_ωB97X-D3(BJ)": {"parts": [{"part": "Ti", "count": 1, "Hirshfeld_charge_e": 0.73, "Hirshfeld_spin": -0.01}, {"part": "OMe", "count": 1, "distances_Å": {"Ti–O": 1.745}, "Hirshfeld_charge_e": -0.05, "Hirshfeld_spin": 0.01}, {"part": "OMe", "count": 2, "distances_Å": {"Ti–O": 1.74}, "Hirshfeld_charge_e": -0.03, "Hirshfeld_spin": 0.04}, {"part": "OMe", "count": 1, "distances_Å": {"Ti–O": 2.07}, "Hirshfeld_charge_e": 0.36, "Hirshfeld_spin": 0.95}], "angles_degrees": {"O–Ti–O": [102, 104, 107, 114, 115]}, "zero_point_energy_eV": 4.508, "atoms_Å": "Ti 0.000 0.000 0.000; C -1.754 -0.338 2.530; O -1.239 -0.195 1.214; H -1.002 -0.015 3.266; H -2.656 0.283 2.629; H -2.018 -1.391 2.703; C -0.034 -2.555 -1.807; O 0.068 -1.301 -1.154; H 0.889 -3.128 -1.638; H -0.161 -2.382 -2.886; H -0.899 -3.111 -1.415; C -1.967 1.988 -1.365; O -0.680 1.562 -1.175; H -2.164 1.946 -2.462; H -1.981 3.087 -1.171; H -2.720 1.444 -0.776; C 2.919 0.541 0.951; O 1.533 0.496 0.644; H 3.468 -0.150 0.295; H 3.064 0.255 2.003; H 3.281 1.568 0.796"}}, {"species": "Ti(OMe)4⁻", "spin": "doublet", "⟨S²⟩_in_ωB97M-V": 0.75, "starts_relaxed": {"by the learned potential": 34, "by DFT": 3}, "in_ωB97X-D3(BJ)": {"parts": [{"part": "Ti", "count": 1, "Hirshfeld_charge_e": 0.49, "Hirshfeld_spin": 0.89}, {"part": "OMe", "count": 2, "distances_Å": {"Ti–O": 1.922}, "Hirshfeld_charge_e": -0.39, "Hirshfeld_spin": 0.03}, {"part": "OMe", "count": 2, "distances_Å": {"Ti–O": 1.911}, "Hirshfeld_charge_e": -0.36, "Hirshfeld_spin": 0.02}], "angles_degrees": {"O–Ti–O": [105, 106, 111, 118]}, "zero_point_energy_eV": 4.444, "atoms_Å": "Ti 0.000 0.000 0.000; C -1.543 -0.849 2.390; O -0.831 0.142 1.727; H -1.079 -1.105 3.369; H -2.586 -0.528 2.610; H -1.608 -1.791 1.804; C 0.087 -2.240 -1.858; O -0.371 -1.788 -0.626; H 1.199 -2.245 -1.923; H -0.277 -1.615 -2.705; H -0.251 -3.281 -2.058; C -2.166 0.998 -1.710; O -0.855 1.144 -1.269; H -2.464 -0.069 -1.815; H -2.309 1.473 -2.705; H -2.897 1.471 -1.019; C 2.689 -0.887 0.767; O 1.904 0.077 0.143; H 2.276 -1.914 0.653; H 2.794 -0.700 1.858; H 3.717 -0.903 0.344"}}], "notes_on_the_results": {"doubts": ["CCSD(T) is unsure, since its triples move it by 0.66 eV for the anion's vertical detachment energy."]}, "run_times": ["ωB97X-D3(BJ) relaxations of a neutral species, with its vibrations, and its single points in four functionals and with spin–orbit coupling, and its ions at that structure, its Hartree–Fock orbitals and its dipole in small fields, in PySCF, 2 runs (16 to 21 atoms): 1,446 to 1,783 s each on 8 vCPUs (AMD EPYC).", "CCSD(T) in a quadruple-zeta basis, in PySCF, 5 runs (21 atoms): 1,851 to 18,131 s each on 60 vCPUs (AMD EPYC, Intel Xeon).", "search over the ions' shapes, conformers and spins, with the learned potential OrbMol-v2, 3 runs (5 to 21 atoms): 34 to 135 s each on 4 vCPUs (AMD EPYC).", "ωB97X-D3(BJ) relaxations of a cation, with its vibrations, and its single points in four functionals and with spin–orbit coupling, in PySCF, 2 runs (16 to 21 atoms): 727 to 2,317 s each on 8 vCPUs (AMD EPYC, Intel Xeon).", "ωB97X-D3(BJ) relaxations of an anion, with its vibrations, and its single points in four functionals and with spin–orbit coupling, in PySCF, 2 runs (16 to 21 atoms): 1,359 to 3,218 s each on 8 vCPUs (AMD EPYC).", "CCSD(T) in a quadruple-zeta basis, in PySCF, with no result as it ran out of memory: 5,312 s on 60 vCPUs (Intel Xeon).", "CCSD(T) in a quadruple-zeta basis, in PySCF, 5 runs (16 atoms): 811 to 8,669 s each on 32 vCPUs (AMD EPYC, Intel Xeon).", "ωB97X-D3(BJ) relaxations of a neutral species, with its vibrations, and its single points in four functionals and with spin–orbit coupling, and its ions at that structure, its Hartree–Fock orbitals and its dipole in small fields, in PySCF (5 atoms): 64 s on 4 vCPUs (AMD EPYC).", "CCSD(T) in a quadruple-zeta basis, in PySCF, 3 runs (5 atoms): 11 to 30 s each on 4 vCPUs (AMD EPYC).", "ωB97X-D3(BJ) relaxations of a cation, with its vibrations, and its single points in four functionals and with spin–orbit coupling, in PySCF (5 atoms): 71 s on 4 vCPUs (AMD EPYC).", "ωB97X-D3(BJ) relaxations of an anion, with its vibrations, and its single points in four functionals and with spin–orbit coupling, in PySCF (5 atoms): 70 s on 4 vCPUs (AMD EPYC)."]}